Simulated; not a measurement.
{"formula": "Ce2Zn5Pb", "space_group": "Cmcm", "property": "magnetic moments under pressure", "method": {"name": "r²SCAN, from cells of slightly less and more volume with the shape and atoms relaxed, at 0 K", "program": "dft", "known_error": "In our tests of r²SCAN on three strongly magnetic metals, the net moment's fall with pressure was within 12% of the measured one in two of them, but three times too small in YFe₂, and in 29 crystals whose d ln m/d ln V was 1 or more, another meta-GGA found no magnetic order in half, and typically differed by a factor of two in the rest."}, "notes": ["The values leave out spin–orbit coupling.", "The remaining notes are on the crystal's structure and ground state.", "r²SCAN leaves the 4f electron of trivalent Ce at the Fermi level, which can make an insulator a metal. A partly filled 4f shell has several states in r²SCAN, and a calculation can end in one that is up to 0.1 eV per atom above the lowest.", "r²SCAN can give a metal moments that are too large, or that the real one lacks, and can choose the wrong order."], "caution": "Some of these results are doubtful; see the notes after them.", "structure": {"cell": {"a": 4.502, "b": 16.647, "c": 9.09}, "sites": [["Ce", "4a", 0, 0, 0], ["Ce", "4c", 0, 0.2062, 0.25], ["Zn", "4c", 0, 0.3921, 0.25], ["Zn", "8f", 0, 0.1857, 0.6102], ["Zn", "8f", 0, 0.3397, 0.5129], ["Pb", "4c", 0, 0.5556, 0.25]], "relaxed_in": "r²SCAN", "starting_structure": "a measured one from the Crystallography Open Database"}, "values": {"log_moment_slope_with_log_volume": 0.55, "hydrostatic_bulk_modulus_GPa": 66.3}, "ground_state": {"method": "r²SCAN", "program": "dft", "energy_above_hull_meV_per_atom": 0, "magnetic_order": "ferromagnetic", "kind_of_order_is_decided_in_this_method": false}, "notes_on_the_results": {"notes": ["With 2% less and more volume (steps of 0.02 in ln V), and the shape and atoms relaxed, in the same magnetic order, the pressure changes by +1.39 and −1.27 GPa, which is a bulk modulus of 66.3 GPa. Each 1% of volume changes a by 0.32%, b by 0.37% and c by 0.31%.", "The integral of the spin density's size, which is 0.29 μB per atom, changes by −1.19% when squeezed and by +1.02% when stretched, so d ln m/d ln V is 0.55. The net moment changes by −0.025 and +0.022 μB per formula unit.", "Its elastic constants didn't settle whether the structure is mechanically stable, and these results are for it with its symmetry kept.", "The remaining notes are on the crystal's structure and ground state.", "The magnetic order is undecided, since the lowest states are too close to rank with confidence."]}, "run_times": {"this_property": ["r²SCAN relaxation in a fixed cell, 5 runs (16 atoms, 270 k-points, spin-polarised): from 7.7 min (3 steps) to 9.2 min (4 steps) on 16 vCPUs (AMD EPYC), summing to 42 min.", "r²SCAN relaxation in a fixed cell, 2 runs (16 atoms, 270 k-points, spin-polarised): 8.9 min (2 steps) and 19 min (3 steps) on 32 vCPUs (AMD EPYC).", "r²SCAN relaxation in a fixed cell, with its SCF unconverged (16 atoms, 270 k-points, spin-polarised): 7.0 min on 16 vCPUs (AMD EPYC).", "Together these used 28 vCPU-hours."]}}